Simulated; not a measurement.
{"formula": "BaPbMnSe3", "space_group": "Cmcm", "property": "relaxed structure and formation energy", "method": {"name": "r²SCAN+rVV10", "program": "dft"}, "notes": ["A learned potential took the relaxation's first steps, and DFT finished it. No distortion of lower symmetry was looked for, except any that an order of spins or orbitals brings, so the crystal may be unstable against one.", "The values with spin–orbit coupling rest on a further run, with no atom moved and the spins started along c. All the others leave it out. In our tests on four compounds of Pb, formation energies lay 0.12 eV per atom below measured enthalpies on average without the coupling, and 0.03 below with it.", "The hull is built from a list of measured and predicted phases of these elements, in the same method. Most of those were relaxed by a learned potential and then loosely by DFT, which in a few left the potential's cell as it was.", "In our tests the cohesive energies of 22 transition metals missed by 0.4 eV per atom on average, and a compound carries its elements' errors in proportion.", "Without spin–orbit coupling, which lowers free atoms of Tl, Pb, Bi and Po, the cohesive energy is too high.", "A label such as Se1 counts that element's sites, in the structure's order.", "The formation energy is relative to bcc Ba, fcc Pb, antiferromagnetic δ-Mn (lower in r²SCAN+rVV10 than its usual form) and trigonal Se.", "Our list of phases has no other structure of this formula, so none was compared.", "Its gap is called direct or indirect in the zone of the magnetic cell, which is twice as large as the crystal's primitive cell and folds its bands.", "Without spin–orbit coupling, the gap in r²SCAN+rVV10 of a compound of Pb, Bi or Po can be far wider than the real one, as it is in PbTe and Bi₂Te₃.", "With spin–orbit coupling a gap in r²SCAN+rVV10 is usually too narrow, so it needn't be nearer the real one than the gap without.", "r²SCAN+rVV10 can choose the wrong magnetic order, or give one to a crystal that really has none."], "caution": "Some of these results are doubtful; see the notes after them.", "structure": {"cell": {"a": 4.316, "b": 14.176, "c": 11.43}, "sites": [["Ba", "4c", 0, 0.2528, 0.25], ["Pb", "4a", 0, 0, 0], ["Mn", "4c", 0, 0.5337, 0.25], ["Se", "4c", 0, 0.9307, 0.25], ["Se", "8f", 0, 0.358, 0.5761]], "relaxed_in": "r²SCAN+rVV10", "before_relaxation": {"source": "a calculated one from the Open Quantum Materials Database", "space_group": "Cmcm", "cell": {"a": 4.359, "b": 14.315, "c": 11.591}, "sites": [["Ba", "4c", 0, 0.2522, 0.25], ["Pb", "4a", 0, 0, 0], ["Mn", "4c", 0, 0.535, 0.25], ["Se", "4c", 0, 0.931, 0.25], ["Se", "8f", 0, 0.3593, 0.5783]]}}, "values": {"formation_energy_eV_per_atom": -1.296, "energy_above_hull_meV_per_atom": 54, "cohesive_energy_eV_per_atom": 4.11, "band_gap_eV": 1.69, "gap_is_direct": false, "least_direct_gap_eV": 1.77, "density_g_per_cm3": 6.04, "volume_Å3_per_atom": 29.14, "magnetic_order": "antiferromagnetic", "kind_of_order_is_decided_in_this_method": true, "net_moment_μB_per_formula_unit": 0.0, "formation_energy_with_spin_orbit_eV_per_atom": -1.256, "band_gap_with_spin_orbit_eV": 1.46, "dimensions_of_bonding": 3, "is_polar": false, "nearest_neighbours_Å": {"Mn–Se": 2.51, "Pb–Se": 3.02, "Ba–Se": 3.32}, "neighbours": {"Ba": "8 Se (2 at 3.32, 4 at 3.33 and 2 at 4.01 Å) and 3 Mn (2 at 3.78 and 1 at 3.98 Å) [1 more Se at 4.57 Å]", "Pb": "6 Se (2 at 3.02 and 4 at 3.08 Å) [PbSe₆ octahedron, angles 87 to 93°]", "Mn": "4 Se (2 at 2.51 and 2 at 2.61 Å) [MnSe₄ tetrahedron, angles 105 to 112°]", "Se1": "2 Mn at 2.61 Å (112° apart), 2 Pb at 3.02 Å and 2 Ba at 3.32 Å", "Se2": "1 Mn at 2.51 Å, 2 Pb at 3.08 Å and 3 Ba (2 at 3.33 and 1 at 4.01 Å)"}, "shortest_distances_of_other_pairs_Å": {"Pb–Mn": 3.61}, "lowest_mixture_of_other_formulas": [{"formula": "Ba2MnSe3", "space_group": "Pnma", "share_of_atoms": 0.5, "formation_energy_eV_per_atom": -1.942, "structure_is_from": "the Materials Project"}, {"formula": "PbSe", "space_group": "Fm-3m", "share_of_atoms": 0.333, "formation_energy_eV_per_atom": -0.669, "structure_is_from": "the Materials Project"}, {"formula": "MnSe", "space_group": "P6_3/mmc", "share_of_atoms": 0.167, "formation_energy_eV_per_atom": -0.93, "structure_is_from": "the Materials Project"}], "energy_above_that_mixture_meV_per_atom": 54}, "notes_on_the_results": {"notes": ["Through its 8 Se, Ba shares faces with 2 Ba, edges with 4 Ba, 6 Pb and 3 Mn, and corners with 4 Pb and 4 Mn. Through its 6 Se, Pb shares edges with 6 Ba, 2 Pb and 4 Mn, and corners with 4 Ba and 2 Pb (Pb–Se–Pb 142°). Through its 4 Se, Mn shares edges with 3 Ba and 4 Pb, and corners with 4 Ba and 2 Mn (Mn–Se–Mn 112°).", "Its band edges weren't searched for again with spin–orbit coupling, so its gap with that may be too wide."], "on_the_method": {"known_error": "On compounds with a large volume per atom in our tests, it missed measured formation enthalpies by 0.06 eV per atom and volumes by 1.7% on average. Its competing phases and elements may have used any of our builds. Put on one zero, their energies agreed within 0.13 meV per atom in nine of ten, but about one magnetic run in fifty ended in another state."}}, "run_times": {"relaxation_and_ground_state": ["The learned potential PET-OMat, first guess at the structure, which DFT may not use (12 atoms): 9 s on 4 vCPUs (AMD EPYC).", "r²SCAN+rVV10 single point, 7 runs (spin-polarised): from 25 s (12 atoms, 24 k-points, light settings) to 40 s (24 atoms, 12 k-points, light settings) on 4 vCPUs (Intel Xeon), summing to 3.8 min.", "r²SCAN+rVV10 single point, 7 runs (spin-polarised): from 11 s (24 atoms, 12 k-points, light settings) to 42 s (24 atoms, 60 k-points) on 16 vCPUs (Intel Xeon), summing to 2.3 min.", "r²SCAN+rVV10 relaxation, 2 runs (spin-polarised): 16 s (12 atoms, 24 k-points, 6 steps) and 16 s (24 atoms, 12 k-points, 4 steps) on 16 vCPUs (Intel Xeon).", "r²SCAN+rVV10 single point with band energies, 5 runs (24 atoms, spin-polarised): from 24 s (12 k-points, bands at 15 k-points) to 2.0 min (60 k-points, bands at 69 k-points) on 16 vCPUs (Intel Xeon), summing to 6.2 min.", "r²SCAN+rVV10+SOC single point with band energies (24 atoms, 12 k-points, bands at 15 k-points): 93 s on 16 vCPUs (Intel Xeon).", "Together these used 3.1 vCPU-hours."]}}